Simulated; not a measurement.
{"formula": "Mn3VCl8", "space_group": "R-3m", "property": "relaxed structure and formation energy", "method": {"name": "r²SCAN+U+rVV10 (U = 1.7 eV on Mn and 1 eV on V)", "program": "dft", "known_error": "On oxides and halides with a U in our tests, it missed measured formation enthalpies by 0.03 eV per atom and volumes by 2% on average. Its competing phases and elements may have used any of our builds. Put on one zero, their energies agreed within 0.13 meV per atom in nine of ten, but about one magnetic run in fifty ended in another state."}, "notes": ["A learned potential took the relaxation's first steps, and DFT finished it. No distortion of lower symmetry was looked for, except any that an order of spins or orbitals brings, so the crystal may be unstable against one.", "The hull is built from a list of measured and predicted phases of these elements, in the same method. Most of those were relaxed by a learned potential and then loosely by DFT, which in a few left the potential's cell as it was.", "The energies of the metals with a U, and of O₂, F₂ and Cl₂, each have a shift that is fitted to measured formation enthalpies.", "A label such as Cl1 counts that element's sites, in the structure's order.", "The formation energy is relative to Mn's fitted energy, V's fitted energy and Cl₂'s fitted energy.", "Our list of phases has no other structure of this formula, so none was compared.", "Its gap is called direct or indirect in the zone of the magnetic cell, which is twice as large as the crystal's primitive cell and folds its bands.", "In our tests on five chlorides and bromides, the gap in r²SCAN with a U was up to 1.5 eV too narrow.", "r²SCAN+U+rVV10 can choose the wrong magnetic order, or give one to a crystal that really has none."], "caution": "Some of these results are doubtful; see the notes after them.", "values": {"formation_energy_eV_per_atom": -1.632, "energy_above_hull_meV_per_atom": 0, "band_gap_eV": 3.05, "gap_is_direct": false, "least_direct_gap_eV": 3.1, "density_g_per_cm3": 3.07, "volume_Å3_per_atom": 22.53, "magnetic_order": "antiferromagnetic", "kind_of_order_is_decided_in_this_method": false, "net_moment_μB_per_formula_unit": 0.0, "dimensions_of_bonding": 2, "is_polar": false, "nearest_neighbours_Å": {"V–Cl": 2.5, "Mn–Cl": 2.53}, "neighbours": {"Mn": "6 Cl (2 at 2.53 and 4 at 2.54 Å) [MnCl₆ octahedron, angles 86 to 94°]", "V": "6 Cl at 2.50 Å [VCl₆ octahedron]", "Cl1": "3 Mn at 2.53 Å", "Cl2": "1 V at 2.50 Å and 2 Mn at 2.54 Å"}, "shortest_distances_of_other_pairs_Å": {"Mn–Mn": 3.66, "Mn–V": 3.66}, "lowest_mixture_of_other_formulas": [{"formula": "MnCl2", "space_group": "R-3m", "share_of_atoms": 0.75, "formation_energy_eV_per_atom": -1.635, "structure_is_from": "the Materials Project"}, {"formula": "VCl2", "space_group": "P-3m1", "share_of_atoms": 0.25, "formation_energy_eV_per_atom": -1.623, "structure_is_from": "the Materials Project"}], "energy_above_that_mixture_meV_per_atom": 0}, "structure": {"cell": {"a": 7.32, "c": 17.476}, "sites": [["Mn", "9d", 0.5, 0, 0.5], ["V", "3b", 0, 0, 0.5], ["Cl", "6c", 0, 0, 0.2465], ["Cl", "18h", 0.1642, 0.8358, 0.5796]], "relaxed_in": "r²SCAN+U+rVV10 (U = 1.7 eV on Mn and 1 eV on V)", "before_relaxation": {"source": "a calculated one from the Alexandria database", "space_group": "R-3m", "cell": {"a": 7.391, "c": 19.217}, "sites": [["Mn", "9d", 0.5, 0, 0.5], ["V", "3b", 0, 0, 0.5], ["Cl", "6c", 0, 0, 0.2391], ["Cl", "18h", 0.1635, 0.8365, 0.5712]]}}, "notes_on_the_results": {"notes": ["Through its 6 Cl, Mn shares edges with 4 Mn and 2 V. Through its 6 Cl, V shares edges with 6 Mn.", "The strongest bonds, judged by their lengths, form layers, and the shortest contact between those is Cl–Cl at 3.68 Å.", "The magnetic order is undecided, since the lowest states are too close to rank with confidence.", "The gap depends on the order: in r²SCAN+U+rVV10 and on the same k-points, another state, with a net moment of 12.0 μB per formula unit, has a gap that is 0.10 eV narrower.", "Occupations of the d shells' natural orbitals, out of 1 for each spin, with U = 1.7 eV on Mn and 1 eV on V: Mn, majority 1.00 × 5 and minority 0.10 × 2, 0.02 × 3; V, majority 0.99 × 3, 0.16 × 2 and minority 0.13 × 2, 0.03 × 3."]}, "run_times": {"relaxation_and_ground_state": ["The learned potential PET-OMat, first guess at the structure, which DFT may not use (12 atoms): 8 s on 4 vCPUs (AMD EPYC).", "r²SCAN+U+rVV10 single point, 10 runs (spin-polarised): from 8 s (12 atoms, 50 k-points) to 13 s (24 atoms, 16 k-points, light settings) on 4 vCPUs, summing to 1.7 min.", "r²SCAN+U+rVV10 single point, 6 runs (spin-polarised, light settings): from 6 s to 14 s (both of those: 24 atoms, 16 k-points) on 16 vCPUs, summing to 54 s.", "r²SCAN+U+rVV10 relaxation, 6 runs (spin-polarised): from 5 s (12 atoms, 50 k-points, 2 steps) to 26 s (12 atoms, 196 k-points, 4 steps) on 16 vCPUs, summing to 79 s.", "r²SCAN+U+rVV10 single point with band energies, 2 runs (24 atoms, 98 k-points, spin-polarised): 14 s (bands at 27 k-points) and 14 s (bands at 21 k-points) on 16 vCPUs (AMD EPYC).", "Together these used 50 vCPU-minutes."]}}